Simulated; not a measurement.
{"formula": "MgCu4Al3", "space_group": "P4/mmm", "property": "orbital make-up of the electronic states", "method": {"name": "r²SCAN, with Löwdin's projections of the states", "program": "our DFT code", "known_error": "In our tests on 61 crystals, our DFT code and VASP agreed within 0.05 eV on a centre and 1 point on a share nine times in ten, but another choice of orbitals often changes a share by 10 to 60% of itself, and typically moves a centre by 0.1 eV, or by 0.3 for an early metal's d and 0.7 for a metal's p."}, "notes": ["Our DFT code projects the states on free atoms' orbitals, made orthogonal by Löwdin's method, and our own script averages over energy, so counts and shares are approximate.", "A shell's centre is the mean energy of the middle 80% of its filled states, over all its element's atoms, and its marks are the means around their 10% and 90% points. Its count includes its share of the bonds, so a formally empty shell has one too.", "Energies are from the Fermi level, and states are counted down to −12 eV, or −17 for Al 3p. A shell may have gaps between its marks, so its centre is a mean and needn't be a level. Weight in a distant band can pull a mark far out, and the centre too.", "Densities of states are of both spins, and are converged to about 5%, except beside narrow peaks and in dips. Those at the Fermi level are averaged over about 0.1 eV, so beside a steep edge they take in its tail."], "caution": "Some of these results are doubtful; see the notes after them.", "structure": {"cell": {"a": 4.195, "c": 6.061}, "sites": [["Mg", "1a", 0, 0, 0], ["Cu", "4i", 0, 0.5, 0.2608], ["Al", "1b", 0, 0, 0.5], ["Al", "1c", 0.5, 0.5, 0], ["Al", "1d", 0.5, 0.5, 0.5]], "relaxed_in": "r²SCAN", "starting_structure": "a calculated one from the Alexandria database"}, "values": {"filled_shells": {"Cu 3d": {"electrons_per_atom": 9.7, "centre_eV": -4.26, "lower_mark_eV": -5.3, "upper_mark_eV": -3.3}, "Al 3p": {"electrons_per_atom": 2.8, "centre_eV": -4.37, "lower_mark_eV": -8.4, "upper_mark_eV": -1.1}}, "states_at_the_fermi_level_per_eV_per_atom": 0.22, "mean_states_per_eV_per_atom_in_ranges_from_the_fermi_level": {"−1.5 to 0 eV": 0.22, "−0.3 to 0 eV": 0.21, "0 to 0.3 eV": 0.23, "0 to 1.5 eV": 0.29}, "shares_at_the_fermi_level_percent": {"Al 3p": 37, "Cu 3d": 13, "the rest": 51}, "states_at_the_fermi_level_per_eV_per_atom_of_its_element": {"Cu 3d": 0.055, "Al 3p": 0.21}}, "ground_state": {"method": "r²SCAN", "program": "our DFT code", "energy_above_hull_meV_per_atom": 58, "magnetic_order": "none"}, "notes_on_the_results": {"notes": ["Within 1.5 eV of the Fermi level the density of states, per eV and atom and averaged over about 0.1 eV, is highest (0.39) at +1.15 eV. Within 1.5 eV of the Fermi level it is lowest (0.18) at −0.50 eV.", "The rest of the states lies in shells that aren't named, such as most elements' outer s, or in no orbital, as between the atoms. At the Fermi level it is so large that the named shells are a poor description. Most metals' empty p shells aren't projected on, so their neighbours' counts and shares take in part of that weight.", "The remaining notes are on the crystal's structure and ground state.", "The crystal's relaxation began in space group Pmma with 16 atoms in the primitive cell, and ended within 0.03 Å of the higher symmetry of space group P4/mmm."]}, "run_times": {"this_property": ["Our DFT code, r²SCAN single point with density of states (8 atoms, 486 k-points, 2,816-point k-mesh for the density of states): 9 s on 16 vCPUs (AMD EPYC)."]}}